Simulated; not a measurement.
{"fragment": "MoO2Br2", "formula": "MoO2Br2", "covered_by": "H*, 6 in the cell, or 5.3 a nm²", "face": "Mo(110)", "about": "Part of a network of reactions for the thermal atomic layer deposition of Mo on itself. The slab was cut from the crystal at rev-vdW-DF2's lattice (a = 3.149 Å), and is 6.7 Å thick, with its lowest 50% of atoms held. In rev-vdW-DF2's tests of this slab with Cl, CO and an adatom, a finer k-mesh than the energies' moved an energy of adsorption by up to 0.03 eV (1.5%), a wider cell (where the site was the same) by 0.02 eV (0.8%), and more held layers by 0.02 eV (0.9%), where the percentages are of those energies' mean size. ", "method": "Plane-wave PAW DFT in our DFT code. rev-vdW-DF2 made the structures and vibrations, from starts that learned potentials proposed, and r²SCAN+rVV10, optB88-vdW and RPBE are single points on those structures. optB88-vdW is close kin to rev-vdW-DF2, so their agreement shows little. RPBE has no dispersion, so it binds large fragments too weakly, to the slab and to each other. A star marks what is adsorbed. Energies are electronic, with no zero-point energy unless they say so. PET-MAD ran with D3 dispersion. The slab is Mo64, with its lowest 32 atoms held, in a cell of 1.12 nm² by 22.5 Å, with a dipole correction. Its k-mesh is 2×2 shifted for structures and 3×3 for energies, which are extrapolated from a Gaussian smearing of 0.2 eV. Each energy had a search for lower electronic states. rev-vdW-DF2's also tested for a magnet, and the other methods have spin only where it found one. In a bond or a structure the slab's atoms are marked (s) and the layer's (l), and z is from the slab's highest atom under the layer alone. Atoms count as bonded within 1.22 times the sum of their covalent radii plus 0.1 Å, and hollows of different stacking aren't told apart. Wavenumbers are with the slab held still, so by the reduced mass the stretch of a bond to one of its atoms is too low, by up to about half where that atom is much the lighter. The layer is held still too, so the stretch of a heavy atom's bond to one of its light atoms can be several times too low. The layer's copies are spectators, and whatever the equation names is added to them. Every structure has that same count, which stay whole on the slab but are arranged anew, and its energy is taken against the layer alone, as its own search arranged it, which needn't be the lowest way. What is added can squeeze the spectators into the rest of a small cell, which can cost more than on a wide face at this coverage. Only a metal atom that is added, bare or in a complex, may bond to spectators, and not if one of its ligands is their like. Any other bond to one counts as another species, and so as another step. Whether such a layer would form, or last at a process's temperature, isn't tested here.", "the_layer_alone_in_rev-vdW-DF2": {"copies_by_their_bonds": {"H to 3 Mo": 6}}, "known_errors": ["Against 9 binding energies of H, O and small molecules on Ru, Rh and Ir, derived from measurements, the mean absolute error was 0.33 eV (29% of the mean size) in rev-vdW-DF2, 0.49 (43%) in r²SCAN+rVV10, 0.33 (29%) in optB88-vdW and 0.29 (25%) in RPBE. In rev-vdW-DF2, all of them were too strong. RPBE's error is mostly that of NH₃ and two alkanes, which it binds too weakly or not at all. In rev-vdW-DF2, 7 differences between them of over 0.2 eV (0.61 on average) were 25% off, and 100% had the right sign. So rev-vdW-DF2 missed our pass mark (0.2 eV and 25%, with differences under 50% off and 85% right in sign). Trends between faces are barely tested. No measured case had a halogen, a precursor or a large ligand, or was on Mo or a compound.", "In all 26 whole reactions that were checked against tabulated enthalpies (of metal halides, carbonyls and RuO₄), all four methods put the way from the gaseous precursor to the film too far uphill, by a mean 1.6 to 1.9 eV a molecule (47% to 57% of the mean size). Their spread doesn't show this error, and how it's shared among the steps is unknown.", "That check is of clean faces. Among spectators only two values were checked, water's binding among O on Ru and CO's barrier to burning among O on Rh (with 0.44 of a layer, against the measured 0.5), and the mean absolute error was 0.18 eV (20% of the mean size) in rev-vdW-DF2, 0.33 (37%) in r²SCAN+rVV10, 0.18 (21%) in optB88-vdW and 0.27 (30%) in RPBE. These are too few for a pass.", "A lower arrangement may exist. A fragment that is no step's reactant has seldom had such a start.", "Of 161 random states and tops on covered faces, a search twice as long from another seed found one lower by over 0.1 eV for 29 (18%), by 1.12 eV at most, and only a higher one for 25. It found one for 1 of the 2 that had none.", "In 14 random cases with no spin in the narrower cells, VASP's r²SCAN+rVV10 gave the saddles' heights over their two ends within 0.008 eV of this program's on average (1.0% of their mean size), and 0.04 eV at worst."], "search": "The learned potential PET-MAD relaxed 56 starts, and then 48 changes to the lowest. The starts brought the free molecule down onto the layer or into a hole in it, or took its poses from the clean face, so a lower form may lie behind a barrier. Some were set aside, as it broke up (15 starts). Another learned potential relaxed the lowest again. DFT relaxed 5 of the proposed structures.", "reaction": "MoO2Br2(g) → MoO2Br2*", "its_energy_eV": {"covered": {"rev-vdW-DF2": -5.34, "r²SCAN+rVV10": -5.95, "optB88-vdW": -5.26, "RPBE": -3.16, "range": "2.79 eV, 57% of their mean size (0.69 eV without RPBE)", "signs": "agree"}, "clean": {"rev-vdW-DF2": -5.44, "r²SCAN+rVV10": -6.05, "optB88-vdW": -5.37, "RPBE": -3.3}}, "rise_from_the_clean_face_eV": {"rev-vdW-DF2": 0.1, "r²SCAN+rVV10": 0.1, "optB88-vdW": 0.11, "RPBE": 0.14, "range": "0.04 eV, 36% of their mean size (0.01 eV without RPBE)", "signs": "agree"}, "entrance": "PET-MAD pressed the molecule through the layer onto the slab and lifted it off in several ways, and DFT relaxed only the highest point of the lowest one or two, with the height of its centre held and springs that keep its bonds from stretching far, which can raise it. A point whose layer then moved by over 0.8 Å is passed over, so the easiest way in may be lower. It lay 3.1 Å from the slab, and at -0.79 eV against the free molecule in rev-vdW-DF2. So no clear barrier over the gas was seen, but the potential may hide one further in. In rev-vdW-DF2 it takes 1.0 eV/Å to hold it there, so it's on a steep slope, and the top lies elsewhere.", "in_rev-vdW-DF2": {"bonded": "Mo to 4 Mo; Br to 2 Mo; Br to 3 Mo; O to 2 Mo; O to 3 Mo", "bonded_on_the_clean_face": "Mo to 4 Mo; Br to 3 Mo; Br to 2 Mo; O to 2 Mo; O to 3 Mo", "bonds_to_the_slab_Å": {"Mo1–Mo(s)": [2.44, 2.61, 2.66, 3.1], "Br2–Mo(s)": [2.75, 2.84], "Br3–Mo(s)": [2.79, 2.84, 2.88], "O4–Mo(s)": [2.05, 2.14], "O5–Mo(s)": [2.1, 2.14, 2.19]}, "own_bonds_Å": {"Mo1–Br2": 2.67, "Mo1–Br3": 2.79, "Mo1–O4": 2.0, "Mo1–O5": 2.14}, "bader_charge_e": -2.26, "bader_charges_e": {"Mo1": 0.9, "Br2": -0.5, "Br3": -0.51, "O4": -1.06, "O5": -1.1}, "work_function_eV": {"the_layer_alone": 4.86, "with_it": 4.55}, "wavenumbers_cm-1": "51 58 79 100 114 121 152 192 229 289 333 359 402 460 517", "to_the_nearest_spectators_Å": ["Br3–H(l) 3.15", "O5–H(l) 3.23", "Br2–H(l) 3.27"], "structure_Å": "Mo1 0.00 0.00 1.84; Br2 0.10 2.59 2.47; Br3 2.73 -0.27 2.32; O4 -1.99 -0.06 1.62; O5 0.02 -2.09 1.39; Mo(s) -2.22 1.27 0.08; Mo(s) -1.33 -1.28 -0.01; Mo(s) 0.57 1.41 -0.07; Mo(s) 1.47 -1.28 0.04; Mo(s) -0.42 3.88 0.10; Mo(s) 3.25 1.34 0.00; Mo(s) 4.11 -1.23 0.03; Mo(s) -0.34 -3.78 0.05; H(l) 5.63 -0.31 1.10; H(l) -1.82 -4.72 1.11; H(l) 0.05 5.58 1.13"}, "doubts": ["Some of these results are doubtful; see the notes after them."], "notes_on_the_results": {"doubts": ["On PET-MAD 15 of 56 starts of MoO2Br2* broke up, so it may split where it reaches the slab, as most of those starts put it in a ready hole in the layer. Its state is only the lowest that stayed whole.", "On PET-MAD 97 of 112 starts of MoO2Br2* on the clean face broke up, so it may split as it lands. Its state is only the lowest that stayed whole."]}, "run_times": ["a search for a fragment's layers with the learned potential PET-MAD (90 atoms): 822 s on 16 vCPUs (AMD EPYC).", "anneals by molecular dynamics, and relaxations with a learned potential, and not DFT (70 atoms): 67 s on one shared H100.", "relaxations with a learned potential, and not DFT, 2 runs (70 to 75 atoms): 1 s each on one shared H100.", "rev-vdW-DF2 relaxation of a slab in our DFT code, 9 runs (70 to 75 atoms): 33 to 232 s each on 16 vCPUs (AMD EPYC, Intel Xeon).", "rev-vdW-DF2 single point on a slab in our DFT code, with a search for lower electronic states, 6 runs (70 to 75 atoms): 22 to 823 s each on 16 vCPUs (AMD EPYC, Intel Xeon).", "a search for a fragment's poses with the learned potential PET-MAD (69 atoms): 492 s on 16 vCPUs (AMD EPYC).", "a search for a fragment's poses among spectators with the learned potential PET-MAD (75 atoms): 650 s on 16 vCPUs (AMD EPYC).", "r²SCAN+rVV10 single point on a slab in our DFT code, with a search for lower electronic states, 4 runs (70 to 75 atoms): 101 to 144 s each on 16 vCPUs (AMD EPYC).", "optB88-vdW single point on a slab in our DFT code, with a search for lower electronic states, 4 runs (70 to 75 atoms): 33 to 56 s each on 16 vCPUs (AMD EPYC).", "RPBE single point on a slab in our DFT code, with a search for lower electronic states, 4 runs (70 to 75 atoms): 31 to 44 s each on 16 vCPUs (AMD EPYC).", "rev-vdW-DF2 force constants of an adsorbate by finite differences in our DFT code (75 atoms): 1,064 s on 16 vCPUs (Intel Xeon).", "rev-vdW-DF2 relaxation with a molecule's height held in our DFT code, with the learned potential PET-MAD choosing the steps, 2 runs (75 atoms): 184 to 655 s each on 16 vCPUs (AMD EPYC, Intel Xeon)."]}